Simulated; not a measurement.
{"formula": "La3Mo4O16F", "space_group": "P-1", "property": "band gap under pressure", "method": {"name": "r²SCAN, from cells of slightly less and more volume with the shape and atoms relaxed, at 0 K", "program": "dft", "known_error": "In our tests of r²SCAN on nine mostly stiff crystals without moments, the gap's dE/d ln V was on average 1.0 eV from the measured one and its dE/dP 7 meV per GPa, though a soft crystal's error per GPa can be many times that."}, "notes": ["The remaining notes are on the crystal's structure and ground state.", "In a wide-gap oxide of Ti, V, Nb, Ta, Mo or W, the gap in r²SCAN is typically 0 to 15% below the measured edge of absorption, by our tests."], "caution": "Some of these results are doubtful; see the notes after them.", "values": {"gap_slope_with_pressure_meV_per_GPa": null, "gap_slope_with_log_volume_eV": null, "least_direct_gap_slope_with_log_volume_eV": -0.18, "hydrostatic_bulk_modulus_GPa": 63.7}, "structure": {"cell": {"a": 7.255, "b": 7.461, "c": 14.74, "alpha": 102.36, "beta": 101.33, "gamma": 100.24}, "sites": [["La", "2i", 0.1085, 0.1643, 0.2389], ["La", "2i", 0.2162, 0.7206, 0.3774], ["La", "2i", 0.2797, 0.6555, 0.1052], ["Mo", "2i", 0.1603, 0.4255, 0.8309], ["Mo", "2i", 0.2286, 0.2598, 0.4883], ["Mo", "2i", 0.3089, 0.0918, 0.015], ["Mo", "2i", 0.4003, 0.9246, 0.6715], ["O", "2i", 0.0291, 0.7859, 0.2139], ["O", "2i", 0.0697, 0.2275, 0.5616], ["O", "2i", 0.0915, 0.5448, 0.9321], ["O", "2i", 0.1249, 0.543, 0.7412], ["O", "2i", 0.1429, 0.9613, 0.9081], ["O", "2i", 0.164, 0.4168, 0.4186], ["O", "2i", 0.191, 0.9176, 0.7151], ["O", "2i", 0.2086, 0.0572, 0.3921], ["O", "2i", 0.24, 0.3051, 0.0436], ["O", "2i", 0.2631, 0.9957, 0.1141], ["O", "2i", 0.3346, 0.8928, 0.5466], ["O", "2i", 0.3951, 0.388, 0.8611], ["O", "2i", 0.4349, 0.8498, 0.2765], ["O", "2i", 0.4505, 0.8272, 0.0001], ["O", "2i", 0.4635, 0.3375, 0.5595], ["O", "2i", 0.4752, 0.2444, 0.3], ["F", "2i", 0.2317, 0.4854, 0.2309]], "relaxed_in": "r²SCAN", "starting_structure": "a calculated one from the Materials Project"}, "ground_state": {"method": "r²SCAN", "program": "dft", "energy_above_hull_meV_per_atom": 8, "band_gap_eV": 4.0, "magnetic_order": "none"}, "notes_on_the_results": {"notes": ["With 2% less and more volume (steps of 0.02 in ln V), and the shape and atoms relaxed, the pressure changes by +1.31 and −1.24 GPa, which is a bulk modulus of 63.7 GPa. Each 1% of volume changes a by 0.29%, b by 0.44% and c by 0.31%, and the angles too.", "The r²SCAN gap changes by −11 meV when squeezed and by −3 meV when stretched. Those make no single slope, as the top of the valence bands moves to another k-point when squeezed. The squeezed side alone gives a dE/d ln V of 0.56 eV and the stretched side −0.13, and neither counts as a result.", "The least direct gap changes by +2 meV when squeezed and by −5 meV when stretched, so its dE/d ln V is −0.18 eV and its dE/dP is 2.8 meV per GPa. The two sides differ, so that slope is rough.", "A slope of under 1 eV in the volume is within the method's error, so even its sign is unsure."]}, "run_times": {"this_property": ["r²SCAN relaxation in a fixed cell, 9 runs (48 atoms, 60 k-points): from 69 s (4 steps) to 2.5 min (7 steps) on 16 vCPUs (AMD EPYC), summing to 17 min.", "r²SCAN single point with band energies, 3 runs (48 atoms, 18 k-points): from 18 s (bands at 38 k-points) to 26 s (bands at 42 k-points) on 16 vCPUs (AMD EPYC), summing to 67 s.", "Together these used 4.8 vCPU-hours."]}}